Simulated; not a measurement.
{"formula": "CdCN2", "space_group": "R-3m", "property": "band gap", "method": {"name": "HSE06, without phonons or spin–orbit coupling, but for the values that name the coupling", "program": "dft", "known_error": "In our tests on 150 semiconductors to which it gave 1 to 4 eV, HSE06 missed the measured gap by 0.3 eV on average, and was up to about 1 eV too narrow in ionic ones."}, "notes": ["Coordinates of k are in the reciprocal axes of the conventional cell."], "structure": {"cell": {"a": 3.547, "c": 14.548}, "sites": [["Cd", "3a", 0, 0, 0], ["C", "3b", 0, 0, 0.5], ["N", "6c", 0, 0, 0.4156]], "relaxed_in": "r²SCAN", "starting_structure": "a measured one from the Crystallography Open Database"}, "values": {"band_gap_eV": 3.63, "gap_type": "indirect", "valence_top_at": "zone-boundary point k = (0, 0.5, 1)", "conduction_bottom_at": "zone-boundary point k = (0.5, 0, 0.5)", "least_direct_gap_eV": 3.7, "least_direct_gap_at": "Γ", "band_gap_with_spin_orbit_eV": 3.62}, "ground_state": {"method": "r²SCAN", "program": "dft", "energy_above_hull_meV_per_atom": 0, "band_gap_eV": 2.78, "magnetic_order": "none"}, "notes_on_the_results": {"notes": ["The gap with spin–orbit coupling is HSE06's, less the 0.01 eV that the coupling takes from the gap in r²SCAN on this structure."]}, "run_times": {"this_property": ["HSE06 single point with band energies (4 atoms, 196 k-points, bands at 2 k-points): 8 s on 16 vCPUs (AMD EPYC).", "r²SCAN+SOC single point with band energies (4 atoms, 196 k-points, with a search for the band edges): 19 s on 4 vCPUs (AMD EPYC).", "Together these used 3.4 vCPU-minutes.", "Of these, the runs added for a study of the band edges with spin–orbit coupling used 76 vCPU-seconds."]}}